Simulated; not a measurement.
{"formula": "Sr3Ti2O7", "space_group": "I4/mmm", "property": "point defect", "of": {"defect": "Ti on Sr's site", "site": ["Sr", "4e", 0, 0, 0.1843]}, "method": {"name": "r²SCAN supercell at one k-point, searched from several starting structures in PBEsol, relaxed in VASP, given its energies by single points in our DFT code, corrected for its size, and set against HSE06's band edges, with VASP's changes of energy in a larger supercell of 240 atoms", "program": "VASP 6.6.1 for the supercells' structures, with our DFT code for their energies, our DFT code for the band edges and the permittivity, and pydefect 0.10.1 for the correction", "known_error": "This sort of defect wasn't checked systematically, but donors' levels deeper than 0.1 eV were 0.4 eV from measured ones on average, and anion vacancies' 0.6 eV; formation energies were 0.5 eV off for Schottky and Frenkel pairs, nearly all in halides, and a like calculation of neutral oxygen vacancies was 0.8 eV off; those tests had no larger supercell. All those tests but the oxygen vacancies' had VASP's energies for the supercells, and not our DFT code's. The cells weren't relaxed again in our DFT code, which would usually change the energies only slightly. A capture's relaxation and emission peak are more sensitive to that."}, "notes": ["Where Ti has a partly filled d or f shell, its levels are less sure, since r²SCAN misplaces such a shell.", "The remaining notes are on the crystal's structure and ground state.", "The gap in r²SCAN is typically 20 to 30% too narrow, by our tests."], "caution": "Some of these results are doubtful; see the notes after them.", "values": {"host_band_gap_eV": 3.44, "stable_charges": [2, 1, 0], "further_charges_may_be_stable": true, "transition_levels": [{"charges": "+2/+1", "above_valence_band_eV": 3.21, "below_conduction_band_eV": 0.22, "kind": "electron localised at the defect"}, {"charges": "+1/0", "above_valence_band_eV": null, "below_conduction_band_eV": null}], "formation_energy_with_fermi_level_at_valence_band_top_eV": {"+2": -5.4, "+1": -2.19, "0": null}, "formation_energy_with_fermi_level_in_mid_gap_eV": -1.96, "growth_for_these_energies": {"favours_the_defect": "most", "chemical_potentials_from_elements_at_0_K_eV": {"Ti": -0.29, "Sr": -0.79}, "in_equilibrium_with": ["solid Sr₄Ti₃O₁₀ from the Materials Project", "solid Sr₁₆Ti₁₂O₃₉ (structure by analogy)"]}, "opposite_growth": {"chemical_potentials_from_elements_at_0_K_eV": {"Ti": -9.01, "Sr": -5.0}, "in_equilibrium_with": ["O₂ gas at 1000 K and 1 bar", "solid Sr₂TiO₄ from the Materials Project"], "adds_to_formation_energy_eV": 4.5}, "unpaired_electrons": {"+2": 0, "+1": 1}, "capture_of_a_carrier": {"charge_before": 1, "captures": "hole", "zero_phonon_line_eV": 3.21, "relaxation_energy_eV": 1.15, "mean_phonon_energy_meV": 55, "huang_rhys_factor": 20.8, "classical_barrier_to_nonradiative_capture_eV": 0.93, "emission_peak_if_radiative_eV": 2.07, "emission_width_at_300_K_eV": 0.67}}, "structure": {"cell": {"a": 3.902, "c": 20.343}, "sites": [["Sr", "2a", 0, 0, 0], ["Sr", "4e", 0, 0, 0.1843], ["Ti", "4e", 0, 0, 0.4024], ["O", "2b", 0, 0, 0.5], ["O", "4e", 0, 0, 0.3064], ["O", "8g", 0, 0.5, 0.0961]], "relaxed_in": "r²SCAN", "starting_structure": "a measured one from the Crystallography Open Database"}, "ground_state": {"method": "r²SCAN", "program": "our DFT code", "energy_above_hull_meV_per_atom": 0, "magnetic_order": "none"}, "notes_on_the_results": {"notes": ["Charges from +2 to 0 were calculated, in a supercell of 108 atoms whose images lie 11.7 Å apart. There, at one mean-value k-point, away from Γ, VASP relaxed 30 defect structures with PBEsol, and then, with r²SCAN, the best at each charge that the defect held. A relaxation stops, often at its first step in the second functional, once it is predicted to gain under 4 meV more in the first or 8 meV in the second, and that gain is counted. One that runs out of steps may have up to 50 meV left. The size correction (after Kumagai and Oba) uses a static permittivity of 28 to 183 by axis. Each of two sites of Sr had its own search through the charges. The numbers here are for the site Sr2, on which the defect costs least in PBEsol at a charge of +2.", "Aligned by the mean electrostatic potential, HSE06's valence-band top lies 0.71 eV below r²SCAN's, and its conduction-band bottom 0.41 eV above r²SCAN's, whose gap is 2.33 eV with the supercell's settings. Unless it is said below, a deep level stays put while those edges move, so its depth changes by that edge's shift.", "The formation energies and levels are from single points in our DFT code with r²SCAN, at the same k-point, on the structures that VASP relaxed: the perfect cell's and the defect's at charges of +2, +1 and 0, and also as the trapped electron distorts it. The elements' energies are our DFT code's too, as the chemical potentials are. The structures, the spins, the orbitals that decide which states count, the band masses, the changes in the larger supercell and the relaxation that follows a capture are VASP's. So are r²SCAN's own gap and band edges above, and the energy by which the perfect crystal traps a carrier, which therefore compares only roughly with the energies here. Any other structure's energy is VASP's, plus the two codes' difference at the nearest of those charges.", "With r²SCAN, VASP also relaxed the states that are stable or nearly so in a larger supercell, of 240 atoms whose images lie 15.3 Å apart, and corrected them likewise. That changed their energies by 0.00 eV at +2 and −0.01 eV at +1 with the electron trapped. The results include those changes, while the structures, the relaxation that follows a capture and any other state's energy are the first cell's. Counting from the valence-band top, the first cell alone gave (+2/+1) at 3.22 eV; (+1/0) not settled.", "At the level (+2/+1) the electron is localised on a single Ti (one with 6 O neighbours). Its energy is taken from the orbital that it fills, in the distorted cell with that orbital empty, since r²SCAN would spread it out, and moves with the conduction-band bottom from r²SCAN to HSE06. The level (+1/0) isn't given: a further electron may well be held like the one before it, but this method can't show how deeply. It isn't known whether the defect can turn negative.", "At a charge of +2, it has 6 O at 1.79 to 2.35 Å, where Sr had 9 O at 2.48 to 2.77 Å (of which 3 O are now 3.39 to 3.58 Å away), and lies 0.7 Å off the site, and one O atom has moved 0.9 Å towards the defect's site. At a charge of +1 the defect has the localised electron. 88% of its orbital is on one Ti. The Ti's 6 bonds to O, of 1.79 to 2.35 Å, change by between −0.10 and +0.22 Å.", "At a charge of +1 the defect can capture a hole from the valence-band top, which frees 3.21 eV. The atoms then move, by 2.4 amu^½ Å in mass-weighted distance, and give 1.15 eV to phonons, so the emission peaks at 2.07 eV. Of that relaxation, 0.35 eV is the correction for the cell's size, mostly for the ions' polarisation beyond it. The motion and its forces are only those within the cell. By the forces that set off that motion, the phonons' mean energy is 55 meV, and so the Huang–Rhys factor is 21. That makes the band 0.59 eV wide at half its height in the cold, and 0.67 eV at 300 K. The two states' parabolas cross 0.93 eV up, which is the classical barrier to capture without light. Any error in HSE06's gap passes into these energies. Stiff modes rule the phonons' mean energy, so the Huang–Rhys factor is a lower bound. This isn't the light of a transition within Ti's own d or f shells, which wasn't calculated. The hole is taken from its band's edge, though by this method it first traps itself in this crystal, by 0.46 eV, which would lower the zero-phonon line by as much. In our tests in GaN, this method's emission peaks were 0.15 to 0.9 eV too low.", "The levels on the other site are only for information, and are from r²SCAN's energies in the first supercell, counted from HSE06's valence-band top. On Sr1 it costs 2.03 eV more in mid-gap, and has (+2/+1) at 2.66 eV; (+1/0) not settled. So a lower state on another site may have been missed.", "These further numbers aren't settled. A state at a charge of 0 isn't counted, since this method can't put a further, loosely held electron on the same footing as the trapped first one. If it is counted, then by r²SCAN's own states, at +2, +1 and 0, without the trapped one, (+1/0) lies 0.89 eV inside the conduction band. A carrier in a wide orbital is counted from its band edge there, and moves with it from r²SCAN to HSE06. The energy of so spread an electron depends on the cell. At its one k-point, the perfect crystal's lowest empty level lies 0.24 eV above the conduction-band bottom.", "These numbers aren't settled, and are only for information. With the Fermi level at the valence-band top, the formation energy came out at 1.25 eV or less at a charge of 0. A bound isn't a run's energy, but that of the next charge with a weakly bound carrier added.", "O₂ is taken as no richer than at 1000 K and 1 bar, and all else is at 0 K. With the Fermi level less than 2.70 eV above the valence-band top its energy is below zero, so it would form until it had pushed the Fermi level back.", "Each charge's spin was chosen at a k-point that splits degenerate levels, and in PBEsol unless another came close there, so a higher one may be the true one. Only the nearest neighbours are listed, so longer bonds may be left out. An element's sites are numbered in the order in which the structure lists them. In such a compound of Ti, HSE06's gap may be too wide as well as too narrow, and the levels' depths err with it. The edges' error also passes into the formation energies of charged states, and of those with a shallow or localised carrier."]}, "run_times": {"this_property": ["Our DFT code, r²SCAN single point, 6 runs: from 7 s (12 atoms, 64 k-points) to 2.6 min (108 atoms, 1 k-point, spin-polarised, charged cell) on 4 vCPUs, summing to 8.4 min.", "Our DFT code, HSE06 single point with band energies (12 atoms, 64 k-points, bands at 4 k-points): 12 min on 16 vCPUs (AMD EPYC).", "Our DFT code, r²SCAN single point with band energies, 2 runs (12 atoms, 144 k-points): 9 s (bands at 4 k-points) and 24 s (bands at 19 k-points) on 4 vCPUs.", "Our DFT code, r²SCAN DFPT Γ-point phonons, permittivity and Born charges with their ground state (12 atoms, 100 k-points, further k-points of its own for the field's response): 16 s on 16 vCPUs (AMD EPYC).", "pydefect, finite-size charge corrections, 27 runs: 2 to 10 s each on 4 vCPUs, summing to 1.8 min.", "Its runs, timed or not, include those on the perfect crystal, and any on an element, but not those behind its hull of competing phases."]}}